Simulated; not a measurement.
{"formula": "TiC", "space_group": "Fm-3m", "property": "relaxed structure and ground state", "method": {"name": "rev-vdW-DF2", "program": "VASP 6.6.1", "in_general": "The crystal is relaxed with density functional theory in VASP, a plane-wave PAW code, using rev-vdW-DF2, a nonlocal van der Waals functional, with spin. DFT starts from a learned potential's guess (PET-MAD or PET-OMat) where that lies near the starting structure, and from the starting structure too where the guess goes far. A few collinear magnetic orders are tried wherever a moment survives, and the relaxation keeps the starting symmetry unless such an order lowers it. All this is at 0 K, for perfectly ordered crystals, without zero-point energy, spin–orbit coupling or a Hubbard U. VASP gives the energies, forces and stresses, and our own optimiser moves the atoms and the cell, with the stress corrected for the finite cutoff."}, "structure": {"cell": {"a": 4.317}, "sites": [["Ti", "4a", 0, 0, 0], ["C", "4b", 0.5, 0.5, 0.5]], "relaxed_in": "rev-vdW-DF2", "starting_structure": "a measured one from the Crystallography Open Database", "before_relaxation": {"space_group": "Fm-3m", "cell": {"a": 4.328}, "sites": [["Ti", "4a", 0, 0, 0], ["C", "4b", 0.5, 0.5, 0.5]]}}, "values": {"volume_Å3_per_atom": 10.05, "density_g_per_cm3": 4.94, "formation_energy_eV_per_atom": -0.935, "band_gap_eV": 0.0, "magnetic_order": "none"}, "measured": ["Measured at an unlisted temperature: a = 4.328 Å (Acta Chemica Scandinavica A 32, 89, 1978; COD 9012564). The relaxed volume is 0.8% smaller."], "notes_on_the_results": {"notes": ["Relaxed TiC: space group Fm-3m, 2 atoms in the primitive cell, 10.05 Å³ per atom, 4.94 g/cm³", "Neighbours: Ti has 6 C at 2.16 Å and 12 Ti at 3.05 Å [TiC₆ octahedron]. C has 6 Ti at 2.16 Å.", "Formation energy: −0.935 eV per atom, from ω-Ti (space group P6/mmm; rev-vdW-DF2 puts this form 11 meV per atom lower than hcp Ti) and graphite (space group P6_3/mmc).", "Magnetism: no moments. No lower state came from starting with parallel spins.", "Band gap (rev-vdW-DF2): none, so it is a metal. Its electrons could fill whole bands, but these overlap the next by at least 1.07 eV. The density of states at the Fermi level, averaged over about 0.1 eV, is 0.15 per eV per atom."]}, "run_times": {"this_calculation": ["VASP, rev-vdW-DF2 single point, 3 runs (2 atoms, light settings): from 11 s (2,000 k-points) to 17 s (6×6×6 k-mesh, spin-polarised) on 16 vCPUs, summing to 41 s.", "The learned potential PET-OMat, finite-difference Hessian to precondition DFT's relaxation, 2 runs (2 atoms): 9 to 11 s each on 4 vCPUs (AMD EPYC).", "VASP, rev-vdW-DF2 relaxation, 2 runs (2 atoms, 3 steps): 35 s (13×13×13 k-mesh) and 46 s (17×17×17 k-mesh) on 16 vCPUs.", "VASP, rev-vdW-DF2 single point with band energies (2 atoms, 13×13×13 k-mesh, bands at 177 k-points): 23 s on 16 vCPUs (AMD EPYC).", "Together these used 40 vCPU-minutes."]}}